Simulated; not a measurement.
{"formula": "SrCaSe2", "space_group": "R-3m", "property": "relaxed structure and formation energy", "method": {"name": "r²SCAN+rVV10", "program": "dft", "known_error": "On compounds with a large volume per atom in our tests, it missed measured formation enthalpies by 0.06 eV per atom and volumes by 1.7% on average. Its competing phases and elements may have used one too. Put on one zero, their energies agreed within 0.13 meV per atom in nine of ten, but about one magnetic run in fifty ended in another state."}, "notes": ["A learned potential took the relaxation's first steps, and DFT finished it. No distortion of lower symmetry was looked for, except any that an order of spins or orbitals brings, so the crystal may be unstable against one.", "The hull is built from a list of measured and predicted phases of these elements, in the same method. Most of those were relaxed by a learned potential and then loosely by DFT, which in a few left the potential's cell as it was.", "The formation energy is relative to fcc Sr (ferromagnetic in r²SCAN+rVV10, unlike the real metal; the moments lower that metal by about 8 meV per Sr atom), fcc Ca and trigonal Se.", "Our list of phases has no other structure of this formula, so none was compared.", "The gap in r²SCAN+rVV10 is typically 20 to 30% too narrow, by our tests."], "values": {"formation_energy_eV_per_atom": -2.352, "energy_above_hull_meV_per_atom": 10, "cohesive_energy_eV_per_atom": 4.74, "band_gap_eV": 2.5, "gap_is_direct": false, "least_direct_gap_eV": 3.26, "density_g_per_cm3": 4.23, "volume_Å3_per_atom": 28.04, "magnetic_order": "none", "dimensions_of_bonding": 3, "is_polar": false, "nearest_neighbours_Å": {"Ca–Se": 2.99, "Sr–Se": 3.09}, "neighbours": {"Sr": "6 Se at 3.09 Å [SrSe₆ octahedron]", "Ca": "6 Se at 2.99 Å [CaSe₆ octahedron]", "Se": "3 Ca at 2.99 Å and 3 Sr at 3.09 Å"}, "lowest_mixture_of_other_formulas": [{"formula": "CaSe", "space_group": "Fm-3m", "share_of_atoms": 0.5, "formation_energy_eV_per_atom": -2.337, "structure_is_from": "the Materials Project"}, {"formula": "SrSe", "space_group": "Fm-3m", "share_of_atoms": 0.5, "formation_energy_eV_per_atom": -2.388, "structure_is_from": "the Materials Project"}], "energy_above_that_mixture_meV_per_atom": 10}, "structure": {"cell": {"a": 4.295, "c": 21.062}, "sites": [["Sr", "3a", 0, 0, 0], ["Ca", "3b", 0, 0, 0.5], ["Se", "6c", 0, 0, 0.2456]], "relaxed_in": "r²SCAN+rVV10", "before_relaxation": {"source": "a calculated one from the Alexandria database", "space_group": "R-3m", "cell": {"a": 4.337, "c": 21.252}, "sites": [["Sr", "3a", 0, 0, 0], ["Ca", "3b", 0, 0, 0.5], ["Se", "6c", 0, 0, 0.2457]]}}, "notes_on_the_results": {"notes": ["Through its 6 Se, Sr shares edges with 6 Sr and 6 Ca, and corners with 6 Ca. Through its 6 Se, Ca shares edges with 6 Sr and 6 Ca, and corners with 6 Sr.", "The relaxed crystal is itself among the listed phases, one from Alexandria.", "No moments survive from a start with parallel spins.", "The band gap is indirect, from Γ to the zone-boundary point k = (0, 0.5, 1). The least direct gap lies at the zone-boundary point k = (0, 0.5, 1). Here k is in the reciprocal axes of the conventional cell."]}, "run_times": {"relaxation_and_ground_state": ["The learned potential PET-MAD, first guess at the structure, which DFT may not use (4 atoms): 21 s on 4 vCPUs (AMD EPYC).", "r²SCAN+rVV10 single point, 2 runs (4 atoms): 7 s (392 k-points) and 8 s (108 k-points, spin-polarised) on 4 vCPUs (AMD EPYC).", "r²SCAN+rVV10 relaxation (4 atoms, 108 k-points, 5 steps): 8 s on 4 vCPUs (AMD EPYC).", "r²SCAN+rVV10 single point with band energies, 2 runs (4 atoms, 108 k-points): 6 s (bands at 68 k-points) and 7 s (bands at 8 k-points) on 4 vCPUs (AMD EPYC).", "Together these used 3.8 vCPU-minutes."]}}